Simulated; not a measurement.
{"formula": "ScHf3", "space_group": "Imm2", "property": "Bader charges", "method": {"name": "r²SCAN, with Bader's analysis of the density", "program": "our DFT code", "known_error": "In our tests on over 100 crystals, our DFT code's and VASP's mean charges of an element differed by 0.01 e in the median, and by about 0.3 e at most, in perchlorates, where our DFT code's match a calculation with all the electrons."}, "notes": ["Sites are numbered by element in the order of the structure's list, and are given only where an element's atoms differ by 0.05 e or more.", "A Bader charge is not an oxidation state: in a salt it's usually smaller, and in an alloy it also counts how the atoms share the space.", "Our own script averages the atoms' charges, and gives any maximum of the density on a bond between two like atoms of a non-metal or metalloid to those atoms.", "Electrons between the atoms, as in an electride, count as an atom's unless the density has a maximum there.", "The values leave out spin–orbit coupling."], "structure": {"cell": {"a": 3.217, "b": 10.079, "c": 5.591}, "sites": [["Sc", "2a", 0, 0, 0], ["Hf", "2b", 0, 0.5, 0.0031], ["Hf", "4d", 0, 0.2497, 0.6694]], "relaxed_in": "r²SCAN", "starting_structure": "a calculated one from the Alexandria database"}, "values": {"mean_charges_e": {"Sc": 1.2, "Hf": -0.4}, "charges_of_unlike_sites_e": {"Hf1": -0.45, "Hf2": -0.38}, "mean_basin_volumes_Å3": {"Sc": 13.1, "Hf": 25.9}}, "ground_state": {"method": "r²SCAN", "program": "our DFT code", "energy_above_hull_meV_per_atom": 10, "magnetic_order": "none"}, "run_times": {"this_property": ["Our DFT code, r²SCAN single point with Bader charges (4 atoms, 2,304 k-points): 59 s on 4 vCPUs (Intel Xeon)."]}}